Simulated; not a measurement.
{"formula": "Ca4Cu3Zn2P5", "space_group": "P6_3/mmc", "property": "relaxed structure and formation energy", "method": {"name": "r²SCAN", "program": "dft", "known_error": "On compounds other than oxides and halides in our tests, it missed measured formation enthalpies by 0.06 eV per atom and volumes by 1.6% on average. Its competing phases and elements may have used any of our builds. Put on one zero, their energies agreed within 0.13 meV per atom in nine of ten, but about one magnetic run in fifty ended in another state."}, "notes": ["A learned potential took the relaxation's first steps, and DFT finished it. No distortion of lower symmetry was looked for, except any that an order of spins or orbitals brings, so the crystal may be unstable against one.", "The hull is built from a list of measured and predicted phases of these elements, in the same method. Most of those were relaxed by a learned potential and then loosely by DFT, which in a few left the potential's cell as it was.", "In our tests the cohesive energies of 22 transition metals missed by 0.4 eV per atom on average, and a compound carries its elements' errors in proportion.", "A label such as Ca1 counts that element's sites, in the structure's order.", "Our list of phases has no other structure of this formula, so none was compared."], "caution": "Some of these results are doubtful; see the notes after them.", "values": {"formation_energy_eV_per_atom": -0.945, "energy_above_hull_meV_per_atom": 0, "cohesive_energy_eV_per_atom": 3.79, "band_gap_eV": 0.1, "gap_is_direct": false, "least_direct_gap_eV": 0.52, "density_g_per_cm3": 4.07, "volume_Å3_per_atom": 18.55, "magnetic_order": "none", "dimensions_of_bonding": 3, "is_polar": false, "nearest_neighbours_Å": {"Cu–P": 2.32, "Zn–P": 2.42, "Ca–P": 2.93}, "neighbours": {"Ca1": "6 P (3 at 2.93 and 3 at 3.04 Å) and 3 Cu at 3.03 Å [CaP₆ octahedron, angles 83 to 95°]", "Ca2": "6 P at 3.04 Å and 6 Cu (3 at 3.04 and 3 at 3.05 Å) [CaP₆ octahedron, angles 83 to 97°]", "Cu1 and Cu2": "3 P at 2.32 Å [CuP₃ trigonal plane]", "Zn": "4 P (3 at 2.42 and 1 at 2.52 Å) and 3 Zn at 2.95 Å [ZnP₄ tetrahedron]", "P1 and P2": "3 Cu at 2.32 Å and 6 Ca at 3.04 Å", "P3": "4 Zn (3 at 2.42 and 1 at 2.52 Å) and 3 Ca at 2.93 Å"}, "shortest_distances_of_other_pairs_Å": {"Ca–Zn": 3.41, "Ca–Ca": 3.93}, "lowest_mixture_of_other_formulas": [{"formula": "Ca3Cu2Zn2P4", "space_group": "P-3m1", "share_of_atoms": 0.786, "formation_energy_eV_per_atom": -0.931, "structure_is_from": "the Materials Project"}, {"formula": "CaCuP", "space_group": "P6_3/mmc", "share_of_atoms": 0.214, "formation_energy_eV_per_atom": -0.997, "structure_is_from": "the Materials Project"}], "energy_above_that_mixture_meV_per_atom": 0}, "measured": ["Measured at an unlisted temperature: a = 4.041 Å and c = 37.060 Å (Frik and Mewis, Zeitschrift für anorganische und allgemeine Chemie 625, 126, 1999; COD 1521055). The relaxed volume is 0.9% smaller. In the measured cell, the relaxed fractional coordinates put every atom within 0.04 Å of its measured place.", "Measured: volume 18.72 Å³/atom (diffraction)."], "structure": {"cell": {"a": 4.013, "c": 37.248}, "sites": [["Ca", "4e", 0, 0, 0.0914], ["Ca", "4e", 0, 0, 0.1971], ["Cu", "2c", "1/3", "2/3", 0.25], ["Cu", "4f", "1/3", "2/3", 0.6438], ["Zn", "4f", "1/3", "2/3", 0.0244], ["P", "2d", "1/3", "2/3", 0.75], ["P", "4f", "1/3", "2/3", 0.1442], ["P", "4f", "1/3", "2/3", 0.5432]], "relaxed_in": "r²SCAN", "before_relaxation": {"source": "a measured one from the Crystallography Open Database", "space_group": "P6_3/mmc", "cell": {"a": 4.041, "c": 37.06}, "sites": [["Ca", "4e", 0, 0, 0.0911], ["Ca", "4e", 0, 0, 0.197], ["Cu", "2c", "1/3", "2/3", 0.25], ["Cu", "4f", "1/3", "2/3", 0.6439], ["Zn", "4f", "1/3", "2/3", 0.0243], ["P", "2d", "1/3", "2/3", 0.75], ["P", "4f", "1/3", "2/3", 0.1446], ["P", "4f", "1/3", "2/3", 0.5442]]}}, "notes_on_the_results": {"notes": ["With a gap as narrow as this crystal's, r²SCAN can put the wrong valley lowest, as it does in Ge.", "Through its 6 P, Ca1 shares a face with 1 Ca, edges with 6 Ca, 3 Cu and 3 Zn, and corners with 6 Ca (Ca–P–Ca 135°), 3 Cu and 6 Zn. Through its 6 P, Ca2 shares faces with 2 Ca, edges with 6 Ca and 6 Cu, and corners with 12 Ca (Ca–P–Ca 135°) and 6 Cu. Through its 3 P, each Cu shares edges with 6 Ca, and corners with 6 Ca and 6 Cu (Cu–P–Cu 120°). Through its 4 P, Zn shares edges with 3 Ca and 3 Zn, and corners with 6 Ca and 6 Zn (Zn–P–Zn 112°).", "The formation energy is relative to fcc Ca, fcc Cu, hcp Zn and black P (measured enthalpies usually start from red P or else from white P, which lies higher).", "The relaxed crystal is itself among the listed phases, one from the Materials Project, and the Materials Project or the COD lists a sample in its space group.", "No moments survive from a start with parallel spins.", "The band gap is indirect, from Γ to M. The least direct gap lies at Γ.", "In r²SCAN, a gap as narrow as this crystal's is often half the real one, or less."]}, "run_times": {"relaxation_and_ground_state": ["r²SCAN single point, 4 runs (28 atoms): from 12 s (36 k-points, light settings) to 27 s (36 k-points, spin-polarised) on 4 vCPUs, summing to 77 s.", "r²SCAN single point (28 atoms, 200 k-points): 12 s on 16 vCPUs (AMD EPYC).", "r²SCAN relaxation (28 atoms, 81 k-points, 5 steps): 16 s on 16 vCPUs (AMD EPYC).", "r²SCAN single point with band energies, 3 runs (28 atoms, 64 k-points): from 10 s (bands at 10 k-points) to 25 s (bands at 53 k-points) on 16 vCPUs (AMD EPYC), summing to 47 s.", "Together these used 25 vCPU-minutes."]}}